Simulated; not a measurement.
{"formula": "Bi2MnPtO8", "space_group": "Cmmm", "property": "plasma frequency and Fermi velocity", "method": {"name": "r²SCAN", "program": "The DFT code and BoltzTraP2 26.3.1", "known_error": "In our tests on 28 metals, its plasma frequencies missed the measured ones by 13% in the median and were mostly too high, most of all in the magnets Fe and FeSn, at 1.7 and 2.6 times the measured."}, "notes": ["BoltzTraP2 interpolated the bands from 128 irreducible k-points. The sums over the Fermi surface are at 300 K, without spin–orbit coupling. The plasma frequency is Drude's, unscreened. All electrons are taken to have one mean free path λ, which isn't calculated. Correlations that make electrons heavier are left out.", "These are the figures of the magnetic order that is given, and can change much with that order.", "The remaining notes are on the crystal's structure and ground state.", "Without a U, r²SCAN can turn an insulating oxide or halide with moments into a metal.", "r²SCAN can give a metal moments that are too large, or that the real one lacks, and can choose the wrong order."], "values": {"plasma_frequency_eV": 2.39, "rms_fermi_velocity_1e5_m_per_s": 3.5, "resistivity_times_mean_free_path_1e-16_ohm_m2": 33.7, "lowest_plasma_frequency_eV": 1.88, "highest_plasma_frequency_eV": 3.13, "resistivity_times_mean_free_path_along_best_axis_1e-16_ohm_m2": 20.9, "resistivity_times_mean_free_path_along_worst_axis_1e-16_ohm_m2": 58.3}, "structure": {"cell": {"a": 6.698, "b": 6.755, "c": 6.61}, "sites": [["Bi", "4k", 0, 0, 0.2471], ["Mn", "2b", 0.5, 0, 0], ["Pt", "2c", 0.5, 0, 0.5], ["O", "4g", 0.2157, 0, 0], ["O", "4h", 0.2053, 0, 0.5], ["O", "8n", 0, 0.3248, 0.2444]], "relaxed_in": "r²SCAN", "starting_structure": "a calculated one from the Alexandria database"}, "ground_state": {"method": "r²SCAN", "program": "dft", "energy_above_hull_meV_per_atom": 176, "magnetic_order": "antiferromagnetic"}, "notes_on_the_results": {"notes": ["The plasma frequency is 3.13 eV along a, 1.95 along c and 1.88 along b, with a root mean square of 2.39. On their own k-mesh, these sums have 0.22 states per eV and atom at the Fermi level.", "The resistivity times λ is 20.9 × 10⁻¹⁶ Ω m² along a, 41.6 along c and 58.3 along b, with a harmonic mean of 33.7."]}, "run_times": {"this_property": ["r²SCAN single point with band energies, 3 runs (24 atoms, 288 k-points, spin-polarised): from 30 s (bands at 54 k-points) to 1.7 min (bands at 320 k-points) on 16 vCPUs (AMD EPYC), summing to 3.0 min.", "BoltzTraP2, band interpolation and Boltzmann transport, 2 runs (24 atoms, 10 bands): 2 s (54 irreducible k-points) and 2 s (128 irreducible k-points) on 4 vCPUs (AMD EPYC).", "Together these used 49 vCPU-minutes."]}}